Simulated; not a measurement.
{"formula": "YIr2Si2", "space_group": "I4/mmm", "property": "electron–phonon coupling and superconductivity", "method": {"name": "Harmonic phonons and their coupling to the electrons by linear response in r²SCAN, without spin–orbit coupling, and then the isotropic Eliashberg equations, with an assumed μ* of 0.13, the conventional value (arXiv:cond-mat/9604124), which we take at the phonons' root mean square energy", "program": "dft", "known_error": "In our tests on 39 superconductors it gave 0.3 to 5.5 times the measured transition temperature, and typically 1.3 times, on 20 its λ was typically 1.5 times the value inferred from experiment, and a few metals that hardly superconduct, or don't, got transitions of up to 12 K."}, "notes": ["The mesh of phonons stands for a supercell 11 Å wide. The electrons' smearing of 0.4 eV, with which the phonons were calculated, can hide a weak charge-density wave. For the sums over the Fermi surface, the phonons and their coupling were interpolated onto a much denser mesh.", "The anisotropic transition temperature is from equations that let the gap vary over the Fermi surface, and follow the density of states away from the Fermi level.", "A transition temperature of zero means that none was found down to 0.1 K."], "caution": "Some of these results are doubtful; see the notes after them.", "values": {"electron_phonon_coupling_lambda": 0.34, "lambda_by_the_element_that_moves": {"Y": 0.09, "Ir": 0.15, "Si": 0.1}, "three_lowest_branches_share_of_lambda_percent": 25, "most_strongly_coupled_share_of_the_zone_that_gives_half_of_lambda_percent": 32, "superconducting_temperature_K": 0.0, "superconducting_temperature_at_other_mu_star_K": {"0.10": 0.32, "0.16": 0}, "superconducting_temperature_anisotropic_K": 0.14, "sommerfeld_coefficient_with_phonon_enhancement_mJ_per_K2_per_mol_of_formula_units": 6.3, "states_of_both_spins_at_fermi_level_per_eV_per_atom": 0.4, "plasma_energy_eV": 4.5, "root_mean_square_fermi_speed_1e6_m_per_s": 0.56, "coupling_weighted_logarithmic_mean_phonon_energy_meV": 21, "coupling_weighted_root_mean_square_phonon_energy_meV": 30, "lambda_times_mean_square_phonon_energy_meV2": 300, "phonon_energy_below_which_half_of_lambda_lies_meV": 17, "highest_phonon_energy_meV": 61}, "measured": ["Measured on YIr2Si2 (P4/nmm): Sommerfeld coefficient 1.6 mJ/(K² mol of atoms) (from the heat capacity, on a polycrystal).", "Measured on YIr2Si2 (P4/nmm): superconducting temperature 2.52 K (by heat capacity, on a polycrystal)."], "structure": {"cell": {"a": 4.061, "c": 9.936}, "sites": [["Y", "2a", 0, 0, 0], ["Ir", "4d", 0, 0.5, 0.25], ["Si", "4e", 0, 0, 0.3778]], "relaxed_in": "r²SCAN", "starting_structure": "a calculated one from the Materials Project"}, "ground_state": {"method": "r²SCAN", "program": "dft", "energy_above_hull_meV_per_atom": 0, "magnetic_order": "none"}, "notes_on_the_results": {"notes": ["The density of states is averaged over much less than 0.1 eV, and a mean over that range differs from it.", "With an eighth of the points on the mesh for the Fermi surface, λ comes out within 1%. The full mesh's density of states is within 3% of the converged one. The phonons' own mesh wasn't refined. At q = (0.5, 0, 0.5) in the reciprocal axes of the cell that is given, where a distortion would double the primitive cell, the phonons are merely interpolated, so an instability there could be missed.", "The Fermi level lies on a narrow peak, where the density of states is 32% above its mean over about 0.2 eV either way. The smeared phonons don't feel that peak, and scattering would wash it out, so λ may be too high. Spin–orbit coupling is left out, which may matter with Ir.", "The remaining notes are on the crystal's structure and ground state.", "Learned potentials relaxed some other structures of this formula and put them higher, and DFT didn't calculate them, so one may still be lower."]}, "run_times": {"this_property": ["r²SCAN single point, 2 runs (5 atoms): 5 s (128 k-points) and 7 s (1,125 k-points) on 4 vCPUs (AMD EPYC).", "r²SCAN relaxation (5 atoms, 512 k-points, 2 steps): 8 s on 4 vCPUs (AMD EPYC).", "r²SCAN DFPT electron–phonon coupling with its ground state, Boltzmann resistivity and Eliashberg equations (5 atoms, 432 k-points, 16-point q-mesh, 8,192-point fine k- and q-mesh): 40 min on 16 vCPUs (AMD EPYC).", "Together these used 11 vCPU-hours."]}}